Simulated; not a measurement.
{"formula": "Ti3Pt2Ga", "space_group": "P4/mmm", "property": "magnetic moments under pressure", "method": {"name": "r²SCAN, from cells of slightly less and more volume with the shape and atoms relaxed, at 0 K", "program": "dft", "known_error": "In our tests of r²SCAN on three strongly magnetic metals, the net moment's fall with pressure was within 12% of the measured one in two of them, but three times too small in YFe₂, and in 29 crystals whose d ln m/d ln V was 1 or more, another meta-GGA found no magnetic order in half, and typically differed by a factor of two in the rest."}, "notes": ["The values leave out spin–orbit coupling.", "The remaining notes are on the crystal's structure and ground state.", "r²SCAN can give a metal moments that are too large, or that the real one lacks, and can choose the wrong order."], "caution": "The crystal's structure or ground state is in some doubt; see the notes after the results.", "structure": {"cell": {"a": 2.817, "c": 11.719}, "sites": [["Ti", "1a", 0, 0, 0], ["Ti", "2g", 0, 0, 0.3293], ["Pt", "2h", 0.5, 0.5, 0.1657], ["Ga", "1d", 0.5, 0.5, 0.5]], "relaxed_in": "r²SCAN", "starting_structure": "a calculated one from the Alexandria database"}, "values": {"log_moment_slope_with_log_volume": 1.26, "hydrostatic_bulk_modulus_GPa": 168}, "ground_state": {"method": "r²SCAN", "program": "dft", "energy_above_hull_meV_per_atom": 30, "magnetic_order": "antiferromagnetic", "kind_of_order_is_decided_in_this_method": false}, "notes_on_the_results": {"notes": ["With 2% less and more volume (steps of 0.02 in ln V), and the shape and atoms relaxed, in the same magnetic order, the pressure changes by +3.52 and −3.21 GPa, which is a bulk modulus of 168 GPa. Each 1% of volume changes a by 0.33% and c by 0.34%.", "The integral of the spin density's size, which is 0.46 μB per atom, changes by −2.60% when squeezed and by +2.45% when stretched, so d ln m/d ln V is 1.26.", "The remaining notes are on the crystal's structure and ground state.", "The magnetic order is undecided, since the lowest states are too close to rank with confidence."]}, "run_times": {"this_property": ["r²SCAN relaxation in a fixed cell, 5 runs (12 atoms, 676 k-points, spin-polarised): from 16 s to 34 s (both of those: 3 steps) on 16 vCPUs, summing to 1.9 min."]}}